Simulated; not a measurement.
{"formula": "Ca2Pt4SnSb3", "space_group": "P-4m2", "property": "optical response and colour of a metal", "method": {"name": "r²SCAN", "program": "dft", "known_error": "In our tests on 21 metals, its reflectance near 633 nm missed the measured one by 4 percentage points in the median, but by 19 to 28 in copper, TiN and AuAl₂, and in an earlier test by 38 in VN."}, "notes": ["The spectrum is that of independent particles, without local fields or spin–orbit coupling. The free electrons' damping isn't calculated, but taken as 0.1 eV. The transitions between bands are smeared by 0.1 eV, and their lifetimes, which would smooth peaks and dips, are left out.", "A reflectance is a flat surface's at normal incidence, and the colour is that of its mirror reflection in daylight. They and ε are means over polarisations. The film is free-standing and has that mean ε, and the sunlight is AM1.5G. The sphere is far smaller than the wavelength, and a value for a range is a mean over photon energy.", "The lowest plasmon is taken as the first energy at which ε₁ rises through zero with an ε₂ under 2, or under 5 if that zero is sharp. The strongest peak of energy loss can lie far higher. Over 8 eV ε₁ often grazes zero, so the plasmon can be many eV wide, and another zero could have counted. Its energy hasn't been tested against measurement."], "values": {"unscreened_plasma_energy_of_free_electrons_eV": 4.7, "least_unscreened_plasma_energy_over_polarisations_eV": 4.05, "polarisation_of_plasmon_and_onset": "across c", "lowest_plasmon_eV": 13.54, "interband_onset_eV": null, "reflectance_percent": {"450 nm": 37, "550 nm": 48, "633 nm": 52, "650 nm": 54}, "permittivity_at_633_nm": {"ε1": -3.8, "ε2": 11}, "interband_ε2": {"0.5 eV": 48, "0.75 eV": 33, "1 eV": 23, "1.25 eV": 17, "1.5 eV": 17, "2 eV": 11, "3 eV": 8.7, "5 eV": 7.1}, "plasmonic_quality_−ε1/ε2_at_633_nm": 0.33, "colour_CIELAB": {"L*": 75, "a*": 0, "b*": 12, "C*": 12}, "sunlight_absorbed_by_an_opaque_piece_percent": 42, "daylight_through_a_10_nm_film_percent": 40, "width_of_hyperbolic_range_eV": 0.0, "absorption_of_a_small_sphere_in_water_um2_per_um3": {"400 to 700 nm": 25, "700 to 1350 nm": 7.1}, "mean_interband_ε2_from_800_to_2500_nm": 25}, "structure": {"cell": {"a": 4.572, "c": 10.76}, "sites": [["Ca", "2g", 0, 0.5, 0.2333], ["Pt", "1a", 0, 0, 0], ["Pt", "1b", 0.5, 0.5, 0], ["Pt", "2g", 0, 0.5, 0.6304], ["Sn", "1c", 0.5, 0.5, 0.5], ["Sb", "1d", 0, 0, 0.5], ["Sb", "2g", 0, 0.5, 0.8708]], "relaxed_in": "r²SCAN", "starting_structure": "a calculated one from the Alexandria database"}, "ground_state": {"method": "r²SCAN", "program": "dft", "energy_above_hull_meV_per_atom": 93, "magnetic_order": "none"}, "notes_on_the_results": {"notes": ["The free electrons' plasma energy is 4.70 eV (5.0 across c and 4.1 along c). The plasmon is given for light polarised across c, where the crystal conducts best. That polarisation's ε₁ first rises through zero at 2.70 eV, but with an ε₂ of 8.8 that is too damped to count as a plasmon. The lowest zero that is sharp, or has little loss, is the plasmon at 13.54 eV.", "For light polarised across c, the ε₂ of the transitions between bands is already over 1 at 0.3 eV, the lowest energy that is looked at, so no onset is given. A clear window, in which it stays under 1 just above the plasmon, is looked for only where the plasmon lies under 5 eV.", "At 633 nm, depending on the polarisation, it reflects 50% across c and 57% along c, a contrast of 8 points by the unrounded values.", "The absorption of a small sphere of it in water has no strong, clear peak between 0.5 and 5 eV, but rises to 53 μm² per μm³ by 5 eV. The sphere's plasmon needs ε₁ near −3.5 and a small ε₂.", "From 6.84 eV to 7.41 eV, ε₁ is negative for one polarisation and positive for another, and that is the widest of several such stretches. But to count as hyperbolic it has to be larger in size than ε₂ in both, and no such range is 0.05 eV wide. Within that stretch it comes nearest at 7.25 eV, where ε is −0.91 + 5.8i across c and 0.90 + 6.0i along c."]}, "run_times": {"this_property": ["r²SCAN single point with independent-particle optics (10 atoms, 256 k-points, 128-point k-mesh for the optics, 172 bands, k·p interpolation between the k-points): 4.0 min on 4 vCPUs (Intel Xeon)."]}}